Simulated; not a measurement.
{"formula": "CdZnTeSe", "space_group": "R3m", "property": "refractive index and optical absorption", "method": {"name": "r²SCAN+rVV10 by independent particles, moved to HSE06's gap, without excitons, local fields, phonons or spin–orbit coupling", "program": "dft", "known_error": "In our tests on 54 crystals with direct gaps over 1.2 eV, it missed the refractive index measured below the gap by 3% on average, while Abbe numbers were about a quarter too high, and absorption near the edge was often only half the measured."}, "notes": ["The remaining notes are on the crystal's structure and ground state.", "The ground state's two gaps alone don't show whether spin–orbit coupling has inverted the bands.", "With spin–orbit coupling a gap in r²SCAN+rVV10 is usually too narrow, unless the bands are inverted, so it needn't be nearer the real one than the gap without."], "caution": "Some of these results are doubtful; see the notes after them.", "structure": {"cell": {"a": 4.278, "c": 21.39}, "sites": [["Cd", "3a", 0, 0, 0], ["Zn", "3a", 0, 0, 0.4873], ["Te", "3a", 0, 0, 0.6099], ["Se", "3a", 0, 0, 0.1226]], "relaxed_in": "r²SCAN+rVV10", "starting_structure": "a calculated one from the Alexandria database"}, "values": {"refractive_index_at_long_wavelengths": 2.69, "electronic_permittivity": 7.22, "refractive_index_at_589_nm": 2.82, "refractive_index_at_589_nm_by_polarisation": {"across c": 2.76, "along c": 2.95}, "birefringence_at_long_wavelengths": 0.034, "birefringence_at_589_nm": 0.183, "abbe_number": null, "onset_of_direct_absorption_at_1_per_μm_eV": 0.85, "onset_above_band_gap_eV": 0.04, "onset_of_direct_absorption_at_10_per_μm_eV": 3.01, "direct_absorption_at_589_nm_per_μm": 3.7, "efficiency_of_an_ideal_solar_cell_0.5_μm_thick_by_direct_absorption_percent": 22.3}, "ground_state": {"method": "r²SCAN+rVV10", "program": "dft", "energy_above_hull_meV_per_atom": 105, "magnetic_order": "none"}, "notes_on_the_results": {"notes": ["Every transition is moved up by 0.45 eV, which makes the least direct gap 0.81 eV, as in HSE06. That is also its band gap.", "The transition across r²SCAN+rVV10's least direct gap, at Γ, is allowed: its Kane energy 2|p|²/m is 2.07 eV, as a mean over polarisations (3.1 across c and 0.00 along c). That is summed over the 2 transitions within about 0.03 eV of the lowest.", "Some polarisation reaches 1 per μm at 0.83 eV, and at 1.58 eV all of them do, a spread of 0.76 eV. By axis, it is first reached at 0.83 eV across c and 1.58 eV along c.", "Up to 8 eV, the mean ε₂, smoothed by 0.1 eV, has peaks of 0.79 at 1.0 eV and 15 at 5.4 eV.", "Light of 589 nm lies above the direct gap, so the index there is the real part of a complex one, which we haven't tested and which can change fast with the wavelength. The mean index rises by 0.1371 from 656 to 486 nm, for an Abbe number of 13.3, which doesn't count, since the crystal absorbs at or near those wavelengths.", "Sunlight (AM1.5G) offers 54.1 mA/cm² above the band gap of 0.81 eV, of which a film 500 nm thick on a mirror, with no reflection at its front, absorbs 46.7. With only the radiative loss of a perfect absorber with that gap, a film's efficiency would be 22.3%. That is as uncertain as the absorption near the edge.", "The shift exceeds the gap that it corrects, so the strength of the absorption near the edge is uncertain. If p, d or f levels of Te form a band edge, spin–orbit coupling mixes them, which can shrink the spread between polarisations.", "Spin–orbit coupling, which is left out, narrows the least direct gap by 0.31 eV, and may move the onsets by as much. The absorption at 589 nm could then be much stronger. A solar cell's efficiency could be far from this one.", "The onsets share the error of HSE06's gap. In our tests on 27 semiconductors to which it gave under 1 eV, HSE06 missed the measured gap by 0.2 eV on average.", "The remaining notes are on the crystal's structure and ground state.", "In r²SCAN+rVV10, a gap as narrow as this crystal's is often half the real one, or less."]}, "run_times": {"this_property": ["HSE06 single point with band energies (4 atoms, 196 k-points, bands at 1 k-point): 18 s on 16 vCPUs (AMD EPYC).", "r²SCAN+rVV10 single point with independent-particle optics (4 atoms, 256 k-points, 53 bands, k·p interpolation between the k-points): 32 s on 4 vCPUs (AMD EPYC).", "r²SCAN+rVV10 single point with independent-particle optics (4 atoms, 256 k-points, 1 k-point for the optics, 6 empty bands): 20 s on 4 vCPUs (AMD EPYC).", "Together these used 8.3 vCPU-minutes."]}}